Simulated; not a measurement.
{"formula": "HfFeGa2", "space_group": "Pnma", "property": "a calculation that gave no result", "of": {"calculation": "magnetocrystalline anisotropy", "settings": {"functional": "r2SCAN", "self-consistent": false}}, "method": {"name": "magnetocrystalline anisotropy, for the crystal as relaxed in r²SCAN", "program": "dft"}, "notes": ["The remaining notes are on the crystal's structure and ground state.", "r²SCAN puts the magnetic metals Cr, Fe and Co too low in energy beside many of their compounds, so one that has been made can seem unstable, most of all where that element is among its competing phases.", "r²SCAN can give a metal moments that are too large, or that the real one lacks, and can choose the wrong order."], "caution": "The crystal's structure or ground state is in some doubt; see the notes after the results.", "structure": {"cell": {"a": 9.828, "b": 8.416, "c": 8.928}, "sites": [["Hf", "4c", 0.1798, 0.25, 0.1611], ["Hf", "8d", 0.0455, 0.5277, 0.6697], ["Fe", "4a", 0, 0, 0], ["Fe", "8d", 0.2471, 0.0017, 0.9187], ["Ga", "4c", 0.0942, 0.25, 0.8562], ["Ga", "4c", 0.1308, 0.25, 0.4834], ["Ga", "4c", 0.3816, 0.25, 0.9317], ["Ga", "4c", 0.3942, 0.25, 0.3889], ["Ga", "8d", 0.1834, 0.5831, 0.1701]], "relaxed_in": "r²SCAN", "starting_structure": "a measured one from the Crystallography Open Database"}, "ground_state": {"method": "r²SCAN", "program": "dft", "energy_above_hull_meV_per_atom": 3, "magnetic_order": "antiferromagnetic"}, "notes_on_the_results": {"notes": ["The anisotropy is not settled, since the spins' response to spin–orbit coupling comes out unstable. An unstable response may be the method's fault, or the calculated collinear order may be no minimum.", "The remaining notes are on the crystal's structure and ground state.", "In its magnetic order, a distortion shifts atoms by up to 0.02 Å, which is averaged out in the structure that is given."]}, "run_times": {"this_calculation": ["r²SCAN single point with force-theorem magnetic anisotropy, stopped by an error, 3 runs (96 atoms, 45 k-points, spin-polarised): 30 min to 2.8 h each on 32 vCPUs, summing to 4.4 h."]}}